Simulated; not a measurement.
{"formula": "Y3Au3Al8", "space_group": "C2/m", "property": "electric field gradients and quadrupole couplings", "method": {"name": "r²SCAN", "program": "dft", "known_error": "These runs use's own PAW data, which differ from the ground state's."}, "notes": ["The gradients are for atoms at rest. Vzz is the tensor's principal value of largest size. A coupling is the size of eQVzz/h, for the isotope's tabulated quadrupole moment Q (Stone, IAEA, INDC(NDS)-0833, 2021). A site's number counts its element's sites in the structure's order.", "Spin–orbit coupling is left out, which can move the gradients at and beside Au. In our tests it moved some heavy elements' by next to nothing, and Bi's in Bi₂Se₃ by over half."], "caution": "Some of these results are doubtful; see the notes after them.", "values": {"sites": {"Y1": {"Vzz_1e21_V_per_m2": -3.7, "asymmetry": 0.61}, "Y2": {"Vzz_1e21_V_per_m2": 2.48, "asymmetry": 0.0}, "Au1": {"Vzz_1e21_V_per_m2": -9.66, "asymmetry": 0.64, "Vzz_axis": "at 74° to its shortest bond (to Al)", "isotope": "197Au", "quadrupole_coupling_size_MHz": 128, "highest_NQR_line_MHz": 68.1}, "Au2": {"Vzz_1e21_V_per_m2": 7.24, "asymmetry": 0.86, "Vzz_axis": "at 48° to its shortest bond (to Al)", "isotope": "197Au", "quadrupole_coupling_size_MHz": 95.8, "highest_NQR_line_MHz": 53.5}, "Al1": {"Vzz_1e21_V_per_m2": -2.09, "asymmetry": 0.56, "isotope": "27Al", "quadrupole_coupling_size_MHz": 7.4, "highest_NQR_line_MHz": 2.1}, "Al2": {"Vzz_1e21_V_per_m2": 2.27, "asymmetry": 0.28, "isotope": "27Al", "quadrupole_coupling_size_MHz": 8.05, "highest_NQR_line_MHz": 2.38}, "Al3": {"Vzz_1e21_V_per_m2": 0.17, "asymmetry": 0.09, "isotope": "27Al", "quadrupole_coupling_size_MHz": 0.62, "highest_NQR_line_MHz": 0.186}, "Al4": {"Vzz_1e21_V_per_m2": -1.86, "asymmetry": 0.58, "isotope": "27Al", "quadrupole_coupling_size_MHz": 6.6, "highest_NQR_line_MHz": 1.87}}}, "structure": {"cell": {"a": 15.878, "b": 4.347, "c": 9.658, "beta": 127.07}, "sites": [["Y", "2a", 0, 0, 0], ["Y", "4i", 0.2984, 0, 0.299], ["Au", "2c", 0, 0, 0.5], ["Au", "4i", 0.3478, 0, 0.71], ["Al", "4i", 0.1388, 0, 0.8575], ["Al", "4i", 0.1466, 0, 0.4273], ["Al", "4i", 0.3418, 0, 0.9681], ["Al", "4i", 0.4989, 0, 0.3088]], "relaxed_in": "r²SCAN", "starting_structure": "a calculated one from the Alexandria database"}, "ground_state": {"method": "r²SCAN", "program": "dft", "energy_above_hull_meV_per_atom": 50, "magnetic_order": "none"}, "notes_on_the_results": {"notes": ["By Löwdin's projections in the DFT code, Au1's d orbitals hold 9.54 electrons, and dxy + dx²−y² − (dxz + dyz)/2 − dz² is −0.01, with z along the axis of Vzz; Au2's d orbitals hold 9.52 electrons, and dxy + dx²−y² − (dxz + dyz)/2 − dz² is −0.04, with z along the axis of Vzz. These counts move charge from anions to cations, so they compare only between sites with like neighbours, and to about 0.03 electron. A positive imbalance makes Vzz more positive, but uneven p orbitals, which aren't counted, often outweigh it.", "The gradient at Au1 and Au2 is less sure than the known error says. Those of linear gold(I) were 11 to 38% too small, and those of square-planar gold(III) up to 1.9 mm/s off, most of all where the measured one is near zero.", "At Y1, Y2, Al1, Al2, Al3 and Al4, a coarser mesh of k-points may change the gradient by up to a quarter, or by 0.04 × 10²¹ V/m² where it is small.", "Where the asymmetry is near 1, Vzz's sign and axis say little."]}, "run_times": {"this_property": ["r²SCAN single point with electric field gradients (14 atoms, 675 k-points): 2.0 min on 4 vCPUs (Intel Xeon).", "r²SCAN single point with electric field gradients on a coarser k-mesh as a check (14 atoms, 375 k-points): 73 s on 4 vCPUs (Intel Xeon).", "r²SCAN single point (14 atoms, 375 k-points): 16 s on 16 vCPUs (AMD EPYC).", "Together these used 17 vCPU-minutes."]}}